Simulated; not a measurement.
{"formula": "LiSrBS3", "space_group": "Pnma", "property": "surface energy and band edges", "of": {"face": "(1 0 0)", "termination": "half a plane of Li, with S at 0.17 Å beneath it as cut"}, "method": {"name": "r²SCAN on a slab, with HSE06 for the band edges that are marked so", "program": "dft", "known_error": "In our tests on ten faces, ionisation energies were on average 0.4 eV off in HSE06 and 0.8 in r²SCAN, and up to 1.1 and 1.7 too low (MgO), and seven faces' affinities 0.3 and 0.4 eV off on average, and up to 0.9 and 1.2; the surface energy is untested."}, "notes": ["The band edges are the crystal's own, and leave out the face's states in the gap.", "The cut leaves half of one plane on each side, and a face that ends in a whole plane can have very different values.", "The slab is bare and stoichiometric. A learned potential (PET-OMat) chose its cut and starting positions, from which r²SCAN relaxed it, with its middle held. A reconstruction may have been missed.", "The remaining notes are on the crystal's structure and ground state.", "The gap in r²SCAN is typically 20 to 30% too narrow, by our tests."], "values": {"surface_energy_J_per_m2": 0.47, "ionisation_energy_eV": 5.44, "electron_affinity_eV": 2.68, "ionisation_energy_hse06_eV": 5.87, "electron_affinity_hse06_eV": 2.45, "gap_at_face_eV": 2.55, "filled_surface_states_above_valence_top_eV": 0.21, "tensile_surface_stress_averaged_over_directions_N_per_m": 0.3, "outer_atoms_move_out_from_slab_middle_A": {"Li": -0.4}}, "structure": {"cell": {"a": 7.554, "b": 9.118, "c": 7.071}, "sites": [["Li", "4a", 0, 0, 0], ["Sr", "4c", 0.1422, 0.25, 0.4725], ["B", "4c", 0.2135, 0.25, 0.0385], ["S", "4c", 0.023, 0.25, 0.878], ["S", "8d", 0.1969, 0.5793, 0.6321]], "relaxed_in": "r²SCAN", "starting_structure": "a measured one from the Crystallography Open Database", "slab": {"atoms": 72, "thickness_A": 22.7, "surface_cell": {"a": 7.07, "b": 9.12, "gamma": 90.0}}}, "ground_state": {"method": "r²SCAN", "program": "dft", "energy_above_hull_meV_per_atom": 0, "magnetic_order": "none"}, "notes_on_the_results": {"notes": ["The cut breaks 9.3 Sr–S (3.06 to 3.09 Å) and 6.2 Li–S (2.44 to 2.58 Å) bonds per nm², besides 3.1 Li–S (3.08 Å) contacts, for the two new faces together."]}, "run_times": {"this_property": ["The learned potential PET-OMat, first guess at the structure, which DFT may not use (24 atoms): 6 s on 4 vCPUs (AMD EPYC).", "The learned potential PET-OMat, screening and relaxations of candidate slabs, 3 runs (at most 128 atoms): from 1.7 min (1 face) to 11 min (13 faces) on 16 vCPUs (AMD EPYC), summing to 16 min.", "r²SCAN relaxation in a fixed cell, 6 runs (cell with vacuum): from 23 s (48 atoms, 6 k-points, 5 steps) to 44 s (72 atoms, 6 k-points, 7 steps) on 16 vCPUs (AMD EPYC), summing to 3.5 min.", "r²SCAN single point, 6 runs (9 k-points, cell with vacuum): from 17 s (48 atoms) to 45 s (72 atoms) on 16 vCPUs, summing to 2.8 min.", "r²SCAN single point, 6 runs: from 12 s (24 atoms, 36 k-points) to 40 s (48 atoms, 4 k-points, cell with vacuum) on 4 vCPUs, summing to 2.5 min.", "r²SCAN single point with band energies, 3 runs (72 atoms, 9 k-points, cell with vacuum): from 56 s (bands at 14 k-points) to 85 s (bands at 16 k-points) on 16 vCPUs (AMD EPYC), summing to 3.6 min.", "r²SCAN single point with band energies, 2 runs (24 atoms, bands at 1 k-point): 12 s (24 k-points) and 13 s (3×3×3 k-mesh) on 4 vCPUs (AMD EPYC).", "HSE06 single point with band energies (24 atoms, 24 k-points, bands at 1 k-point): 18 s on 16 vCPUs (AMD EPYC).", "HSE06 single point, 3 runs (48 atoms, 4 k-points, cell with vacuum): 53 to 64 s each on 16 vCPUs (AMD EPYC), summing to 2.8 min.", "Together these used 7.9 vCPU-hours.", "These runs were for 3 cuts of its faces together."]}}